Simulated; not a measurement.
{"formula": "BaSrIrSi", "space_group": "R3m", "property": "one free layer's structure and bands, and the energy to peel it off the crystal", "method": {"name": "r²SCAN+rVV10", "program": "dft", "known_error": "Layers with moments or a Hubbard U are all but untested against measurement, and in our tests of r²SCAN+rVV10 on others its exfoliation energies lay within the wide scatter of measurements for three crystals and 35% under the one measurement for a fourth, and of gapless layers only graphene has been compared, whose work function it put 0.3 eV too low."}, "notes": ["The layer is polar, so its work functions are for its lower face and then its upper one, by the heights in its structure.", "The layer's values leave out spin–orbit coupling.", "r²SCAN can give a metal moments that the real one lacks, so the layer's may be false, and so may the bands that it has with them.", "The layer was relaxed with about 14 Å of vacuum between its images, keeping its symmetry, and wasn't tested for distortions or unstable vibrations. Its cell is converged to about 0.3% by its stress, with any steps made between relaxations in fixed cells.", "The space group and the ground state are the bulk crystal's, as are the sizes of the errors in the later notes, though their warnings about the method hold for the layer too."], "caution": "Some of these results are doubtful; see the notes after them.", "structure": {"free_layer": {"layer_group_in_its_standard_setting": "p3m1", "cell": {"a": 4.236, "b": 4.236, "gamma": 120.0}, "columns": ["element", "x", "y", "height_Å"], "atoms": [["Ba", 0.0, 0.0, -2.097], ["Sr", 0.0, 0.0, 2.097], ["Ir", 0.6667, 0.3333, 0.071], ["Si", 0.3333, 0.6667, 0.102]], "relaxed_in": "r²SCAN+rVV10"}, "bulk_crystal": {"cell": {"a": 4.176, "c": 26.054}, "sites": [["Ba", "3a", 0, 0, 0], ["Sr", "3a", 0, 0, 0.1696], ["Ir", "3a", 0, 0, 0.7535], ["Si", "3a", 0, 0, 0.4218]], "relaxed_in": "r²SCAN+rVV10", "starting_structure": "a calculated one from the Alexandria database"}}, "values": {"exfoliation_energy_meV_per_Å2": 46.1, "exfoliation_energy_meV_per_atom": 174, "layer_band_gap_eV": 0.0, "layer_states_at_fermi_level_per_eV_per_atom": 0.84, "layer_work_function_eV": [2.96, 3.03], "layer_step_in_vacuum_level_eV": 0.06, "layer_magnetic_order": "ferromagnetic", "layer_net_moment_μB_per_formula_unit": 0.38, "layer_thickness_between_outermost_nuclei_Å": 4.19, "layer_strain_when_freed_percent": 1.4, "layer_spacing_in_the_crystal_Å": 8.68, "shortest_contact_between_layers_Å": 4.9}, "ground_state": {"method": "r²SCAN+rVV10", "program": "dft", "energy_above_hull_meV_per_atom": 55, "magnetic_order": "none"}, "notes_on_the_results": {"notes": ["Those differ slightly, which adds to the error of any difference between the runs, and can by itself fail a check.", "Unlike the crystal, the free layer has moments, from a start with parallel spins, which alone was tried.", "The shortest contact between the crystal's layers is Ba–Sr, which may be partly a chemical bond, unlike those in the van der Waals crystals of our tests."]}, "run_times": {"this_property": ["r²SCAN+rVV10 single point, 3 runs (4 atoms, 1,352 k-points): 47 to 73 s each on 4 vCPUs (Intel Xeon), summing to 3.2 min.", "r²SCAN+rVV10 single point (4 atoms, 1,352 k-points): 27 s on 16 vCPUs (Intel Xeon).", "r²SCAN+rVV10 single point, 4 runs (4 atoms, 169 k-points, cell with vacuum): from 20 s to 2.6 min (spin-polarised) on 4 vCPUs (Intel Xeon), summing to 6.8 min.", "r²SCAN+rVV10 relaxation in a fixed cell, 3 runs (4 atoms, 169 k-points, spin-polarised, cell with vacuum): from 74 s (6 steps) to 94 s (4 steps) on 16 vCPUs (Intel Xeon), summing to 4.1 min.", "r²SCAN+rVV10 single point with band energies (4 atoms, 169 k-points, bands at 115 k-points, spin-polarised, cell with vacuum): 42 s on 16 vCPUs (Intel Xeon).", "Together these used 2.1 vCPU-hours."]}}